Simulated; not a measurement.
{"formula": "MnNiAs2", "space_group": "Pmn2_1", "property": "altermagnetism and spin splitting", "method": {"name": "r²SCAN", "program": "dft", "known_error": "Its classing of a given order agreed with a second analysis for all 137 antiferromagnets in our tests, so it is as sure as the calculated order and structure."}, "notes": ["These values belong to the calculated collinear order, which may well not be the real one, and another order would have others.", "The remaining notes are on the crystal's structure and ground state.", "r²SCAN can give a metal moments that are too large, or that the real one lacks, and can choose the wrong order."], "caution": "The crystal's structure or ground state is in some doubt; see the notes after the results.", "structure": {"cell": {"a": 3.682, "b": 5.261, "c": 6.387}, "sites": [["Mn", "2a", 0, 0.2466, 0], ["Ni", "2a", 0, 0.7485, 0.022], ["As", "2a", 0, 0.0353, 0.3494], ["As", "2a", 0, 0.49, 0.6709]], "relaxed_in": "r²SCAN", "starting_structure": "a calculated one from the Open Quantum Materials Database"}, "values": {"is_altermagnet": false, "largest_spin_moment_within_a_sphere_μB": 3.39, "best_other_order_less_best_altermagnet_meV_per_magnetic_atom": -53}, "ground_state": {"method": "r²SCAN", "program": "dft", "energy_above_hull_meV_per_atom": 57, "magnetic_order": "antiferromagnetic"}, "notes_on_the_results": {"notes": ["In the calculated order, spins are parallel out to 3.68 Å, and opposed in half of the Mn–Mn pairs at 4.51 Å and in half at 4.55 Å. The real crystal's pattern can be another.", "It isn't an altermagnet, since a translation takes one spin's atoms to the other's, which makes the two spins' bands the same at every k-point. Of the orders that were searched, the best altermagnet lies 53 meV per Mn higher. That compares the best order of each sort on the structure and k-points of the search's rougher runs, and so leaves out what each gains by relaxing.", "The remaining notes are on the crystal's structure and ground state.", "The crystal's relaxation moved far from the starting structure.", "A non-collinear magnetic order, of which none was calculated, is likely to be lower.", "In its magnetic order, a distortion shifts atoms by up to 0.01 Å, which is averaged out in the structure that is given."]}}